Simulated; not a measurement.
{"formula": "SnNb2O6", "space_group": "R3m", "property": "phonon spectrum", "method": {"name": "harmonic phonons by finite displacements in r²SCAN", "program": "The DFT code for the forces and phonopy 4.13 for the interpolation, with our own scripts for the force constants and sums", "known_error": "In our tests of r²SCAN on insulators without moments, the highest optical frequency at Γ, without any longitudinal shift, was typically 1.3% from the measured one (91 crystals) and the entropy at 298 K 1.2% (62), with nine in ten within about 6 and 4%, but one soft polar mode was 30% too low."}, "notes": ["The force constants are from frozen waves at 4 distinct wavevectors, on a superlattice that is at least 14 Å across.", "The LO–TO splitting is from Born charges and ε∞ found by perturbation theory with r²SCAN.", "The optical frequencies at Γ are without the shift of the longitudinal modes.", "The sums over the modes are given whether or not the crystal survives to each temperature, and leave out anharmonicity and thermal expansion.", "An instability between the calculated wavevectors could be missed, as could a weak one to a uniform strain.", "The Debye temperature is that of a Debye spectrum with the same mean frequency, and can lie far from the usual one, which rests on the sound waves.", "The dispersion's lines are in the reciprocal axes of the conventional cell, and run from Γ up to the wave that doubles the primitive cell. A point with * is interpolated, which is least sure for the lowest branches, and can make a real mode imaginary. At ζ = 0 the longitudinal modes have their shift for that direction.", "Wavevectors q are in the reciprocal axes of the conventional cell.", "The values leave out spin–orbit coupling.", "The remaining notes are on the crystal's structure and ground state.", "The gap in r²SCAN is typically 20 to 30% too narrow, by our tests."], "caution": "The crystal's structure or ground state is in some doubt; see the notes after the results.", "values": {"has_imaginary_modes": false, "highest_frequency_cm-1": 941, "optical_frequencies_at_gamma_cm-1": [33, 33, 77, 89, 90, 90, 92, 104, 104, 115, 115, 117, 128, 162, 164, 164, 169, 174, 174, 194, 194, 200, 204, 204, 213, 230, 230, 245, 245, 247, 256, 256, 257, 267, 267, 278, 282, 297, 297, 313, 313, 317, 329, 329, 355, 365, 365, 374, 374, 375, 392, 392, 399, 419, 427, 427, 438, 461, 461, 479, 481, 481, 498, 498, 509, 574, 589, 609, 648, 651, 651, 691, 691, 867, 883, 883, 935, 935], "highest_longitudinal_frequency_at_gamma_cm-1": 936, "frequencies_at_zone_boundary_cm-1": {"q = (1/2, 0, 1/2)": [29, 40, 58, 69, 69, 82, 82, 95, 96, 102, 106, 112, 114, 116, 132, 137, 138, 152, 156, 160, 170, 172, 189, 189, 201, 208, 211, 217, 221, 224, 229, 236, 246, 250, 252, 265, 269, 275, 291, 291, 298, 302, 320, 326, 328, 330, 335, 353, 356, 376, 377, 382, 388, 389, 400, 414, 425, 427, 443, 451, 459, 463, 469, 471, 475, 498, 531, 544, 580, 582, 642, 647, 649, 662, 692, 822, 869, 879, 890, 935, 941], "q = (0, 0, 3/2)": [33, 33, 64, 64, 71, 87, 91, 91, 96, 105, 105, 117, 126, 126, 136, 136, 139, 156, 156, 169, 169, 179, 181, 181, 182, 189, 210, 210, 222, 230, 230, 236, 242, 242, 252, 277, 280, 280, 294, 294, 294, 300, 305, 309, 309, 334, 334, 341, 341, 375, 382, 382, 384, 389, 389, 389, 430, 430, 445, 450, 459, 459, 488, 488, 493, 493, 495, 538, 584, 606, 638, 638, 651, 651, 696, 820, 820, 907, 907, 918, 932], "q = (0, 1/2, 1)": [35, 37, 60, 69, 77, 79, 88, 90, 98, 100, 102, 109, 120, 128, 130, 134, 138, 151, 152, 159, 168, 173, 181, 194, 197, 212, 213, 219, 220, 230, 234, 242, 243, 252, 253, 268, 276, 282, 285, 286, 298, 301, 309, 310, 324, 335, 339, 346, 352, 368, 377, 378, 385, 395, 398, 413, 424, 437, 441, 453, 458, 459, 470, 472, 481, 498, 512, 543, 583, 595, 620, 624, 655, 674, 685, 798, 839, 908, 918, 921, 934]}, "dispersion_cm-1": {"(ζ, 0, 0)": {"ζ = 0": [0, 0, 0, 33, 48, 77, 89, 89, 91, 92, 104, 111, 115, 117, 126, 128, 162, 164, 165, 169, 174, 180, 194, 200, 200, 204, 205, 213, 230, 233, 245, 247, 254, 256, 256, 257, 267, 278, 282, 296, 297, 300, 313, 317, 327, 329, 353, 355, 365, 372, 374, 375, 388, 392, 399, 419, 420, 427, 437, 438, 461, 463, 479, 481, 495, 498, 509, 565, 574, 589, 609, 648, 651, 687, 691, 785, 867, 883, 913, 935, 936], "ζ = 3/4*": [32, 37, 63, 66, 67, 77, 84, 91, 95, 96, 103, 114, 118, 118, 126, 143, 145, 154, 162, 165, 174, 177, 182, 186, 197, 199, 220, 221, 222, 227, 234, 243, 245, 250, 253, 267, 276, 278, 287, 291, 295, 303, 310, 313, 318, 331, 334, 351, 353, 368, 377, 381, 382, 388, 393, 402, 427, 431, 449, 450, 458, 461, 473, 481, 487, 497, 505, 543, 581, 599, 616, 628, 656, 673, 684, 805, 836, 909, 913, 929, 930], "ζ = 3/2": [35, 37, 60, 69, 77, 79, 88, 90, 98, 100, 102, 109, 120, 128, 130, 134, 138, 151, 152, 159, 168, 173, 181, 194, 197, 212, 213, 219, 220, 230, 234, 242, 243, 252, 253, 268, 276, 282, 285, 286, 298, 301, 309, 310, 324, 335, 339, 346, 352, 368, 377, 378, 385, 395, 398, 413, 424, 437, 441, 453, 458, 459, 470, 472, 481, 498, 512, 543, 583, 595, 620, 624, 655, 674, 685, 798, 839, 908, 918, 921, 934]}, "(ζ, ζ, 0)": {"ζ = 0": [0, 0, 0, 33, 48, 77, 89, 89, 91, 92, 104, 111, 115, 117, 126, 128, 162, 164, 165, 169, 174, 180, 194, 200, 200, 204, 205, 213, 230, 233, 245, 247, 254, 256, 256, 257, 267, 278, 282, 296, 297, 300, 313, 317, 327, 329, 353, 355, 365, 372, 374, 375, 388, 392, 399, 419, 420, 427, 437, 438, 461, 463, 479, 481, 495, 498, 509, 565, 574, 589, 609, 648, 651, 687, 691, 785, 867, 883, 913, 935, 936], "ζ = 1/3*": [30, 39, 56, 61, 72, 76, 89, 93, 96, 101, 108, 113, 116, 121, 126, 133, 140, 144, 153, 161, 166, 181, 190, 195, 201, 207, 213, 219, 221, 229, 234, 241, 246, 248, 254, 267, 274, 277, 284, 296, 298, 306, 309, 310, 326, 334, 337, 353, 354, 367, 377, 382, 384, 391, 407, 414, 426, 430, 443, 452, 461, 463, 467, 475, 481, 482, 534, 539, 583, 592, 613, 635, 651, 678, 687, 794, 847, 898, 916, 927, 936], "ζ = 1/2": [35, 37, 60, 69, 77, 79, 88, 90, 98, 100, 102, 109, 120, 128, 130, 134, 138, 151, 152, 159, 168, 173, 181, 194, 197, 212, 213, 219, 220, 230, 234, 242, 243, 252, 253, 268, 276, 282, 285, 286, 298, 301, 309, 310, 324, 335, 339, 346, 352, 368, 377, 378, 385, 395, 398, 413, 424, 437, 441, 453, 458, 459, 470, 472, 481, 498, 512, 543, 583, 595, 620, 624, 655, 674, 685, 798, 839, 908, 918, 921, 934]}, "(0, 0, ζ)": {"ζ = 0": [0, 0, 0, 33, 33, 77, 89, 89, 89, 96, 104, 104, 115, 115, 117, 128, 162, 164, 164, 170, 174, 174, 194, 194, 204, 204, 208, 216, 230, 230, 245, 245, 247, 256, 256, 257, 267, 267, 278, 297, 297, 301, 313, 313, 329, 329, 350, 357, 365, 365, 374, 374, 375, 392, 392, 411, 427, 427, 438, 442, 461, 461, 479, 481, 481, 498, 498, 516, 574, 598, 609, 651, 651, 691, 691, 867, 869, 883, 883, 935, 935], "ζ = 3/4*": [31, 31, 58, 58, 61, 77, 91, 91, 95, 98, 98, 110, 120, 120, 125, 150, 150, 162, 165, 165, 165, 181, 181, 191, 200, 200, 213, 213, 226, 230, 230, 240, 245, 252, 257, 257, 277, 277, 284, 296, 296, 297, 317, 317, 324, 332, 332, 356, 356, 364, 373, 380, 380, 388, 388, 398, 427, 427, 440, 460, 461, 461, 468, 489, 489, 497, 497, 542, 574, 597, 632, 632, 666, 671, 671, 832, 832, 903, 909, 934, 934], "ζ = 3/2": [33, 33, 64, 64, 71, 87, 91, 91, 96, 105, 105, 117, 126, 126, 136, 136, 139, 156, 156, 169, 169, 179, 181, 181, 182, 189, 210, 210, 222, 230, 230, 236, 242, 242, 252, 277, 280, 280, 294, 294, 294, 300, 305, 309, 309, 334, 334, 341, 341, 375, 382, 382, 384, 389, 389, 389, 430, 430, 445, 450, 459, 459, 488, 488, 493, 493, 495, 538, 584, 606, 638, 638, 651, 651, 696, 820, 820, 907, 907, 918, 932]}}, "density_of_states": {"bin_width_cm-1": 50, "percent_of_modes": [3, 9, 10, 9, 11, 9, 8, 9, 6, 8, 2, 2, 3, 3, 0, 0, 2, 1, 4]}, "mean_frequency_cm-1": 342, "mean_frequency_by_element_cm-1": {"Sn": 106, "Nb": 249, "O": 413}, "debye_temperature_of_the_mean_frequency_K": 657, "widest_gap_cm-1": 88, "branch_groups": [{"branches": 68, "range_cm-1": [0, 565], "kinetic_energy_percent": {"O": 62, "Nb": 25, "Sn": 13}}, {"branches": 7, "range_cm-1": [573, 697], "kinetic_energy_percent": {"O": 91}}, {"branches": 6, "range_cm-1": [785, 941], "kinetic_energy_percent": {"O": 94}}], "zero_point_energy_meV_per_atom": 63.7, "vibrational_free_energy_meV_per_atom": {"50 K": 63, "100 K": 61, "200 K": 50, "298 K": 31, "600 K": -63, "1000 K": -243}, "vibrational_entropy_J_per_K_mol_atoms": {"50 K": 2.1, "100 K": 6.2, "200 K": 14.8, "298 K": 21.9, "600 K": 36.9, "1000 K": 49.1}, "isochoric_heat_capacity_J_per_K_mol_atoms": {"50 K": 3.7, "100 K": 8.8, "200 K": 15.9, "298 K": 19.4, "600 K": 23.2, "1000 K": 24.3}, "isochoric_specific_heat_at_298_K_J_per_g_K": 0.436, "mean_on_site_force_constant_N_per_m": {"Sn": 117, "Nb": 490, "O": 206}, "rms_displacement_along_one_axis_at_298_K_Å": {"Sn": 0.127, "Nb": 0.072, "O": 0.095}, "rms_displacement_along_one_axis_at_0_K_Å": {"Sn": 0.044, "Nb": 0.034, "O": 0.06}, "rms_displacement_by_axis_at_298_K_Å": {"Sn": {"c": 0.078, "perpendicular to c": 0.145}, "Nb": {"c": 0.067, "perpendicular to c": 0.074}, "O": {"c": 0.093, "perpendicular to c": 0.096}}}, "structure": {"cell": {"a": 10.583, "c": 11.589}, "sites": [["Sn", "3a", 0, 0, 0], ["Sn", "3a", 0, 0, 0.2716], ["Sn", "3a", 0, 0, 0.6116], ["Nb", "18c", 0.0169, 0.3383, 0.1366], ["O", "9b", 0.0892, 0.9108, 0.1287], ["O", "9b", 0.1554, 0.8446, 0.789], ["O", "9b", 0.1799, 0.8201, 0.5136], ["O", "9b", 0.2339, 0.7661, 0.1764], ["O", "18c", 0.0499, 0.381, 0.9837]], "relaxed_in": "r²SCAN", "starting_structure": "a guess, made by putting other elements into another crystal's structure, and relaxing or resizing it with learned potentials"}, "ground_state": {"method": "r²SCAN", "program": "dft", "energy_above_hull_meV_per_atom": 30, "magnetic_order": "none"}, "notes_on_the_results": {"notes": ["The zone's boundary is listed only where a wave doubles the cell. The softest mode there has 90% of its kinetic energy on Sn, and moves the atoms mostly perpendicular to c. Sn moves furthest.", "The remaining notes are on the crystal's structure and ground state.", "The crystal lies 30 meV per atom above another structure of this formula, a measured one (COD 9004194) in space group C2/c."]}, "run_times": {"this_property": ["r²SCAN single point, 140 runs: from 20 s (27 atoms, 128 k-points) to 1.8 min (54 atoms, 64 k-points) on 16 vCPUs (AMD EPYC), summing to 2.2 h.", "r²SCAN DFPT permittivity and Born charges with their ground state (27 atoms, 54 k-points, further k-points of its own for the field's response): 19 s on 16 vCPUs (AMD EPYC).", "phonopy, phonon spectrum and thermal properties from given force constants (27 atoms): 8 s on 4 vCPUs (Intel Xeon).", "phonopy, phonon density of states from given force constants (27 atoms): 2 s on 4 vCPUs (Intel Xeon).", "phonopy, phonon dispersion from given force constants (27 atoms): 2 s on 4 vCPUs (Intel Xeon).", "Together these used 35 vCPU-hours."]}}